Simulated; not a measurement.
{"formula": "SrNi5As3", "space_group": "Cmcm", "property": "relaxed structure and formation energy", "method": {"name": "r²SCAN", "program": "dft", "known_error": "On compounds other than oxides and halides in our tests, it missed measured formation enthalpies by 0.06 eV per atom and volumes by 1.6% on average. Its competing phases and elements may have used any of our builds. Put on one zero, their energies agreed within 0.13 meV per atom in nine of ten, but about one magnetic run in fifty ended in another state."}, "notes": ["A learned potential took the relaxation's first steps, and DFT finished it. No distortion of lower symmetry was looked for, except any that an order of spins or orbitals brings, so the crystal may be unstable against one.", "The hull is built from a list of measured and predicted phases of these elements, in the same method. Most of those were relaxed by a learned potential and then loosely by DFT, which in a few left the potential's cell as it was.", "In our tests the cohesive energies of 22 transition metals missed by 0.4 eV per atom on average, and a compound carries its elements' errors in proportion.", "The states at the Fermi level are averaged over about 0.1 eV.", "A label such as Ni1 counts that element's sites, in the structure's order.", "Our list of phases has no other structure of this formula, so none was compared."], "values": {"formation_energy_eV_per_atom": -0.551, "energy_above_hull_meV_per_atom": 0, "cohesive_energy_eV_per_atom": 4.29, "band_gap_eV": 0.0, "states_at_fermi_level_per_eV_per_atom": 0.51, "unenhanced_sommerfeld_coefficient_mJ_per_K2_per_mol_of_atoms": 1.21, "density_g_per_cm3": 7.5, "volume_Å3_per_atom": 14.91, "magnetic_order": "none", "dimensions_of_bonding": 3, "is_polar": false, "nearest_neighbours_Å": {"Ni–As": 2.28, "Sr–As": 3.15}, "neighbours": {"Sr": "7 As (4 at 3.15, 2 at 3.28 and 1 at 3.37 Å) and 8 Ni (4 at 3.34 and 4 at 3.42 Å)", "Ni1": "4 As at 2.42 Å and 6 Ni (2 at 2.47 and 4 at 2.60 Å) [2 more As at 3.26 Å]", "Ni2": "4 As (1 at 2.28, 1 at 2.38 and 2 at 2.42 Å) and 5 Ni (1 at 2.47, 2 at 2.73 and 2 at 2.82 Å) [NiAs₄ tetrahedron, angles 101 to 122°]", "Ni3": "4 As (1 at 2.36, 2 at 2.38 and 1 at 2.39 Å) and 5 Ni (1 at 2.50, 2 at 2.60 and 2 at 2.73 Å)", "As1": "6 Ni at 2.38 Å and 3 Sr (2 at 3.28 and 1 at 3.37 Å)", "As2": "7 Ni at 2.28 to 2.42 Å and 2 Sr at 3.15 Å"}, "shortest_distances_of_other_pairs_Å": {"Sr–Sr": 3.73}, "lowest_mixture_of_other_formulas": [{"formula": "SrNi2As2", "space_group": "I4/mmm", "share_of_atoms": 0.556, "formation_energy_eV_per_atom": -0.729, "structure_is_from": "the Materials Project"}, {"formula": "Ni12As5", "space_group": "I4/m", "share_of_atoms": 0.378, "formation_energy_eV_per_atom": -0.224, "structure_is_by_analogy": true}, {"formula": "Ni", "share_of_atoms": 0.067}], "energy_above_that_mixture_meV_per_atom": -61}, "measured": ["The measured Debye temperature is 338 K, from the low-temperature heat capacity, on a single crystal (Jiang et al., arXiv:1701.05326, 2017).", "The measured Sommerfeld coefficient is 16.1 mJ/K² per mole of formula units, at low temperatures, from the heat capacity, on a single crystal (Jiang et al., arXiv:1701.05326, 2017).", "Measured: Sommerfeld coefficient 1.79 mJ/(K² mol of atoms) (at low temperatures, from the heat capacity, on a single crystal)."], "structure": {"cell": {"a": 3.731, "b": 12.141, "c": 11.845}, "sites": [["Sr", "4c", 0, 0.1649, 0.25], ["Ni", "4a", 0, 0, 0], ["Ni", "8f", 0, 0.1927, 0.5669], ["Ni", "8f", 0, 0.4526, 0.1445], ["As", "4c", 0, 0.8874, 0.25], ["As", "8f", 0, 0.3786, 0.5401]], "relaxed_in": "r²SCAN", "before_relaxation": {"source": "a calculated one from the Materials Project", "space_group": "Cmcm", "cell": {"a": 3.734, "b": 12.14, "c": 11.847}, "sites": [["Sr", "4c", 0, 0.1644, 0.25], ["Ni", "4a", 0, 0, 0], ["Ni", "8f", 0, 0.1929, 0.5669], ["Ni", "8f", 0, 0.452, 0.1446], ["As", "4c", 0, 0.8867, 0.25], ["As", "8f", 0, 0.3787, 0.5402]]}}, "notes_on_the_results": {"notes": ["Through its 7 As, Sr shares faces with 2 Sr, edges with 14 Ni, and corners with 4 Sr and 18 Ni. Through its 4 As, Ni1 shares edges with 2 Sr and 8 Ni, and corners with 4 Sr and 8 Ni (Ni–As–Ni 129 to 135°). Through its 4 As, Ni2 shares edges with 3 Sr and 5 Ni, and corners with 3 Sr and 13 Ni (Ni–As–Ni 101 to 141°). Through its 4 As, Ni3 shares edges with 3 Sr and 6 Ni, and corners with 4 Sr and 10 Ni (Ni–As–Ni 103 to 141°).", "The formation energy is relative to fcc Sr (ferromagnetic in r²SCAN, unlike the real metal; the moments lower that metal by about 8 meV per Sr atom), ferromagnetic fcc Ni and black As (not its usual form).", "The relaxed crystal is itself among the listed phases, one from the Materials Project, and the Materials Project or the COD lists a sample in its space group.", "No lower state came from starting with parallel or opposed spins."]}, "run_times": {"relaxation_and_ground_state": ["r²SCAN single point, 13 runs (18 atoms): from 24 s (180 k-points, light settings) to 2.0 min (180 k-points, spin-polarised, light settings) on 4 vCPUs, summing to 13 min.", "r²SCAN single point (18 atoms, 180 k-points, spin-polarised, light settings): 22 s on 16 vCPUs (Intel Xeon).", "r²SCAN relaxation (18 atoms, 180 k-points, 5 steps): 15 s on 16 vCPUs (AMD EPYC).", "r²SCAN single point with band energies (18 atoms, 192 k-points, bands at 147 k-points): 59 s on 4 vCPUs (Intel Xeon 6975P-C).", "Together these used 65 vCPU-minutes."]}}